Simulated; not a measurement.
{"formula": "SrWON2", "space_group": "P1", "property": "Seebeck coefficient against doping and temperature", "of": {"carriers": "electrons"}, "method": {"name": "Boltzmann equation at a constant relaxation time, on r²SCAN's bands with spin–orbit coupling", "program": "The DFT code and BoltzTraP2 26.3.1", "known_error": "In our tests on 18 doped crystals with gaps under 1 eV in r²SCAN, it missed 76 measured coefficients by 24 μV/K in the median, and nine in ten by under 100. Our checks add no k-points between the lines that a note describes, so a value can occasionally be off by several times what they show, above all where many bands cross near an edge, as in a supercell."}, "notes": ["Each mass is that of one parabolic band with as many electrons and the same conductivity or Seebeck coefficient. Those are of the electrons alone, and count the undoped crystal's own among them.", "While one sign of carrier conducts, the coefficient depends on how the relaxation time changes with energy, and not on its length. The second set of values has scattering in proportion to the density of states, which in doped crystals missed measurements by more, nearly always falling short, and sometimes had the wrong sign.", "The highest power factor is sought among the dopings of 10¹⁷ to 10²¹ per cm³ that give the coefficient the carriers' own sign, and leave the Fermi level within 0.5 eV of the gap.", "Doping only moves the Fermi level in the static crystal's bands, which is crude at 10²¹ per cm³. Phonon drag and polarons are left out, and whether the crystal can be so doped or so heated isn't calculated."], "caution": "Some of these results are doubtful; see the notes after them.", "values": {"net_doping_per_cm3": [1e+18, 1e+19, 1e+20, 1e+21], "seebeck_coefficient_microvolt_per_K": {"300 K": [-541, -344, -161, -32], "600 K": [-623, -428, -234, -61], "900 K": [-295, -451, -272, -85]}, "seebeck_coefficient_with_scattering_by_density_of_states_microvolt_per_K": {"300 K": [-493, -296, -116, -19], "600 K": [-580, -384, -194, -45], "900 K": [-399, -423, -239, -67]}, "seebeck_coefficient_by_axis_microvolt_per_K": {"best conducting": {"300 K": [-541, -344, -161, -35], "600 K": [-626, -429, -235, -68], "900 K": [-462, -466, -275, -93]}, "second": {"300 K": [-541, -344, -162, -25], "600 K": [-621, -428, -233, -44], "900 K": [-307, -440, -264, -61]}, "third": {"300 K": [-515, -318, -127, -52], "600 K": [-514, -398, -208, -106], "900 K": [575, -119, -294, -196]}}, "conductivity_over_relaxation_time_1e18_per_ohm_m_s": {"300 K": [0.042, 0.42, 4.1, 34], "600 K": [0.04, 0.39, 3.9, 32], "900 K": [0.097, 0.37, 3.6, 30]}, "conductivity_over_relaxation_time_by_axis_1e18_per_ohm_m_s": {"best conducting": {"300 K": [0.081, 0.81, 8.1, 67], "600 K": [0.077, 0.77, 7.6, 64], "900 K": [0.16, 0.73, 7.0, 61]}, "second": {"300 K": [0.042, 0.42, 4.2, 34], "600 K": [0.04, 0.4, 3.9, 30], "900 K": [0.1, 0.37, 3.5, 27]}, "third": {"300 K": [0.0023, 0.023, 0.2, 1.0], "600 K": [0.0018, 0.017, 0.15, 1.1], "900 K": [0.032, 0.021, 0.14, 1.4]}}, "undoped_seebeck_coefficient_microvolt_per_K": {"600 K": -187, "900 K": -138}, "undoped_seebeck_coefficient_with_scattering_by_density_of_states_microvolt_per_K": {"600 K": -431, "900 K": -303}, "undoped_seebeck_coefficient_by_axis_microvolt_per_K": {"best conducting": {"600 K": -309, "900 K": -250}, "second": {"600 K": -541, "900 K": -340}, "third": {"600 K": 837, "900 K": 599}}, "undoped_conductivity_over_relaxation_time_1e18_per_ohm_m_s": {"600 K": 0.0033, "900 K": 0.085}, "undoped_conductivity_over_relaxation_time_by_axis_1e18_per_ohm_m_s": {"best conducting": {"600 K": 0.0048, "900 K": 0.13}, "second": {"600 K": 0.0033, "900 K": 0.083}, "third": {"600 K": 0.0017, "900 K": 0.042}}, "undoped_carriers_of_each_sign_per_cm3": {"600 K": 5.1e+16, "900 K": 1.5e+18}, "fermi_level_above_the_conduction_band_bottom_eV": {"300 K": [-0.1, -0.04, 0.04, 0.23], "600 K": [-0.25, -0.13, 0.0, 0.23], "900 K": [-0.37, -0.24, -0.06, 0.22]}, "conductivity_mass_in_electron_masses": {"300 K": [0.67, 0.67, 0.68, 0.83], "600 K": [0.71, 0.72, 0.73, 0.88], "900 K": [0.78, 0.78, 0.79, 0.95]}, "seebeck_mass_in_electron_masses": {"300 K": [1.4, 1.4, 1.5, 1.1], "600 K": [1.4, 1.4, 1.4, 1.0], "900 K": [1.3, 1.3, 1.3, 1.0]}, "highest_power_factor_over_relaxation_time_1e10_W_per_m_K2_s": {"300 K": 11, "600 K": 25, "900 K": 34}, "doping_at_that_power_factor_per_cm3": {"300 K": 2e+20, "600 K": 3e+20, "900 K": 3e+20}, "seebeck_coefficient_at_that_power_factor_microvolt_per_K": {"300 K": -128, "600 K": -161, "900 K": -173}, "gap_of_these_bands_eV": 0.85}, "structure": {"cell": {"a": 5.613, "b": 5.664, "c": 9.802, "alpha": 74.53, "beta": 73.71, "gamma": 60.72}, "sites": [["Sr", "1a", 0, 0, 0], ["Sr", "1a", 0.2345, 0.2729, 0.2445], ["Sr", "1a", 0.4874, 0.5349, 0.4836], ["Sr", "1a", 0.7432, 0.7678, 0.7451], ["W", "1a", 0.1028, 0.1576, 0.6115], ["W", "1a", 0.386, 0.3946, 0.8575], ["W", "1a", 0.6352, 0.6164, 0.1075], ["W", "1a", 0.8409, 0.9211, 0.3731], ["O", "1a", 0.2469, 0.7507, 0.2658], ["O", "1a", 0.2693, 0.1867, 0.7797], ["O", "1a", 0.4949, 0.0039, 0.036], ["O", "1a", 0.773, 0.7159, 0.2675], ["N", "1a", 0.0091, 0.5044, 0.5214], ["N", "1a", 0.2609, 0.7146, 0.7431], ["N", "1a", 0.4762, 0.5272, 0.0013], ["N", "1a", 0.5114, 1.0057, 0.5053], ["N", "1a", 0.7396, 0.2472, 0.2466], ["N", "1a", 0.7596, 0.2258, 0.7665], ["N", "1a", 0.9836, 0.507, 1.0007], ["N", "1a", 0.9972, 0.029, 0.4967]], "relaxed_in": "r²SCAN", "starting_structure": "a calculated one from the Open Quantum Materials Database"}, "ground_state": {"method": "r²SCAN", "program": "dft", "energy_above_hull_meV_per_atom": 0, "magnetic_order": "none"}, "notes_on_the_results": {"notes": ["The undoped crystal's own electrons and holes change the coefficient by 10 μV/K or more up to 10¹⁹ per cm³ at 900 K, and the second set's often at heavier doping and lower temperature too. Those values hang on the gap, and on giving electrons and holes the same relaxation time. r²SCAN usually makes a gap too narrow. HSE06 gives these bands a gap of 1.41 eV.", "The bands have a gap of 0.85 eV, against a gap of 0.87 eV without spin–orbit coupling.", "Within 0.3 eV of their bottom, the conduction bands have minima at Γ (one valley).", "The sums count the calculated bands' states within 1.2 eV of the band edges, with BoltzTraP2's limit on the Fermi function's argument (fd._FD_XMAX) set to 60. For the second set, our script finds the mean squared velocity at each energy in bins of 0.005 meV, on up to eight randomly shifted k-meshes.", "BoltzTraP2 interpolated the bands from 1,773 k-points that symmetry leaves distinct, and misses further points near the edges by about 1 meV. The crystal's lattice planes lie up to 9.3 Å apart, so each k-point near a band edge was put on a line of 12 across the zone, at right angles to those planes. As a check, the sums were repeated with lines of half as many, and with a Fourier series that is smoother from one line to the next, each time with other random shifts. That changes the given tables of Seebeck coefficients and conductivities by 1% or less, with a coefficient's size taken as at least 86 μV/K and at most 500.", "The undoped values hang on the gap, and the coefficient above all on the assumption that electrons and holes have the same relaxation time. At 600 K they hold only for a perfect crystal, since a real one's defects can outnumber so few carriers. At 300 K so few carriers cross the gap that they aren't given.", "The values without an axis are for grains of all orientations side by side. In so low a symmetry the axes are the conductivity's principal ones, which are found anew at each doping and temperature. It can conduct under 5% as well along the third as it does at best, so the coefficient there is of little use, and a few carriers of the other sign can set it.", "The remaining notes are on the crystal's structure and ground state.", "At its size, the gap in r²SCAN is typically 20 to 40% too narrow, by our tests, and can be under half the real one."]}, "run_times": {"this_property": ["r²SCAN+SOC single point with band energies, 5 runs (20 atoms, 75 k-points): from 76 s (bands at 85 k-points) to 2.4 min (bands at 147 k-points) on 16 vCPUs (AMD EPYC), summing to 9.4 min.", "r²SCAN+SOC single point with band energies, 5 runs (20 atoms, 75 k-points): from 3.4 min (bands at 232 k-points) to 6.5 min (bands at 233 k-points) on 16 vCPUs (Intel Xeon), summing to 25 min.", "BoltzTraP2, band interpolation and Boltzmann transport, 3 runs (20 atoms, 18 bands): from 53 s to 78 s (both of those: 1,773 irreducible k-points) on 4 vCPUs (AMD EPYC), summing to 3.2 min.", "BoltzTraP2, band interpolation and search for valleys (20 atoms, 18 bands, 617 irreducible k-points): 6 s on 4 vCPUs (AMD EPYC).", "Together these used 9.3 vCPU-hours."]}}